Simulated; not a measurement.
{"property": "hyperfine couplings of a paramagnetic defect, as ESR and ENDOR would see them", "host": "hafnon, HfSiO₄", "formula": "HfSiO4", "defect": "a vacancy of O next to a vacancy of Si", "symbol": "v_O–v_Si", "charge": -1, "spin_S": "1/2", "method": "Every coupling is calculated by DFT, and not measured, in the plane-wave PAW program VASP 6.6.1 (a patched build), with the tensors as in Szász, Hornos, Marsman and Gali (Phys. Rev. B 88, 075202). Each is under its method's name: the screened hybrid HSE06; DD-PBE0, an unscreened hybrid with a share of 1/ε∞ = 0.269 of exact exchange (with ε∞ from r²SCAN in our DFT code); the meta-GGA r²SCAN; or the GGA PBEsol. With less exact exchange a trapped carrier tends to spread further. The cell has 180 sites, on r²SCAN's lattice from our DFT code, with the Γ point alone, a cutoff of 400 eV and the PAW files Hf_sv, O and Si_GW. The starting structure and the spin came from an earlier search over sites, shapes and spins, in r²SCAN and HSE06 in our DFT code. HSE06 relaxed it at that spin, aiming at forces under 0.05 eV/Å. Each method was then made self-consistent at that one structure and spin, from HSE06's orbitals. The contact term includes VASP's perturbative term for the core's polarisation at O, which VASP finds with a GGA's potential in every method. It leaves out the frozen core's polarisation at Hf and Si. No quadrupole coupling is given for Hf, as the field gradient there depends too much on the PAW file or on spin–orbit coupling. The calculation is scalar-relativistic, with no spin–orbit coupling, and so has no g shift and no orbital term. It has no vibrations either. Nuclear spins, moments and abundances are from EasySpin's table, after Stone (IAEA INDC(NDS)-0658 and 0650).", "lab_check": "For nuclei other than transition-metal guests' own, the method passed its check against 73 measured couplings of 45 centres: HSE06's median error in a coupling's size was 7%, with 65 within 30%. DD-PBE0's was 7%, r²SCAN's 10% and PBEsol's 19%. HSE06's median error in 16 measured quadrupole couplings' sizes was 8%, and 58 of 71 centres had the point group of their source's model. Signs weren't checked, and many of the measured values were read from abstracts or from others' tables. Another 8 measured centres have no finished calculation.", "known_error": "In tests in HSE06 on a few centres, the largest coupling of the atom with the most spin changed by up to 7% in a cell twice as large (5 centres, in SiC, AlN, Si₃N₄ and HfO₂), by up to 3% with a higher cutoff and finer grids (9 centres), and by under 1% when relaxed further (10). In the first two of those tests, weaker couplings changed by up to 11% and 6%. All of those were at the Γ point. For five more centres in smaller cells of InGaZnO₄, In₂O₃ and ZnO, three of them at a mean-value point, the higher cutoff and finer grids changed none by over 4%. In narrower gaps the spin reaches further, and the errors are larger: for Se⁺ in Si, in PBEsol, 512 sites on a mesh changed the nearest Si's coupling by about 20%, and a weaker one by over a factor of two. Each PAW file was tested on a few small radicals or free ions, against all-electron X2C in PySCF in the same functional, with the coupling's operator by our own code. Each isotope below has VASP's error in a for the worst test with s-like spin, and for the worst with pure p or d spin, whose a comes from polarisation alone, where there was such a test. Those errors are percentages of the all-electron HSE06 value, and a positive one lies on the side away from zero. With p or d spin, much of r²SCAN's and PBEsol's difference from HSE06 in a is this error in the core's treatment, so b and the atoms' spins compare the functionals more fairly. The field gradients weren't tested in that way. Quadrupole couplings of B, Zn, Ga, Ge and In may be somewhat off. Searching 61 defects again, with three times the random moves, found a lower state at 7 of their 183 stable charges (4%).", "definitions": "Couplings are for H = S·A·I, with the state's whole spin S, and include the sign of the isotope's magnetic moment. The isotropic part a is the contact term. The axial part b is half of the dipolar principal value of largest size, so an axial tensor has a + 2b along its axis and a − b across it. At g = 2, 28.0 MHz splits a line by 1 mT. Vzz is the electric field gradient's principal value of largest size, and η is |Vxx − Vyy|/|Vzz|. In the methods other than HSE06, b and Vzz are from the principal values whose axes lie nearest to HSE06's. An atom's spin is the net spin, in electrons, of all the space that is nearer to it than to any other atom, so a vacancy's is shared among its neighbours. The parts by angular momentum are those within its PAW sphere, which misses much of a diffuse orbital and can take in some of a neighbour's. Places are in Å from the defect's middle. They and the axes are in the Cartesian frame of the primitive cell below. A small v is a vacancy.", "notes": ["In the search this charge was never the lowest, at any Fermi level in the gap, so it would be seen only out of equilibrium, as after light or irradiation."], "structure_in_HSE06": {"in_words": "A 4-fold site of Si is empty. A 3-fold site of O is empty. The two empty sites are 1.62 Å apart.", "atoms_as_element_x_y_z_spin": ["O -0.03 -1.78 0.76 0.01", "O 1.26 -0.57 -1.76 0.02", "O -1.31 -0.60 -1.81 0.87", "O 0.00 1.44 2.66 0.00", "Hf 0.00 2.85 0.94 0.00", "Hf -0.01 -0.80 2.45 0.00", "O -1.19 2.61 -0.90 0.00", "O 1.19 2.64 -0.90 0.00", "O 2.06 -0.56 2.04 0.00", "O -2.07 -0.54 2.04 0.00", "Hf 0.12 -0.61 -3.38 -0.01"]}, "spin_on_all_atoms_by_element": {"HSE06": {"Hf": -0.01, "O": 1.0, "Si": 0.01}, "DD-PBE0": {"Hf": -0.01, "O": 1.0, "Si": 0.01}, "r²SCAN": {"Hf": -0.01, "O": 1.0, "Si": 0.01}, "PBEsol": {"Hf": 0.0, "O": 0.99, "Si": 0.01}}, "isotopes": {"¹⁷O": {"I": "5/2", "γ/2π_MHz/T": -5.774, "Q_barn": -0.0256, "natural_abundance_percent": 0.038, "tests_on_radicals": {"with s-like spin": {"all_electron_a_in_HSE06_MHz": -275, "VASP's_error_percent": {"HSE06": 3, "r²SCAN": 15, "PBEsol": 6}}, "with pure p spin": {"all_electron_a_in_HSE06_MHz": -58.8, "VASP's_error_percent": {"HSE06": 5, "r²SCAN": 69, "PBEsol": 19}}, "VASP's_error_in_b_in_HSE06_percent": 2}}, "²⁹Si": {"I": "1/2", "γ/2π_MHz/T": -8.465, "natural_abundance_percent": 4.6832, "tests_on_radicals": {"with s-like spin": {"all_electron_a_in_HSE06_MHz": -416, "VASP's_error_percent": {"HSE06": 1, "r²SCAN": -5, "PBEsol": 2}}, "with pure p spin": {"all_electron_a_in_HSE06_MHz": -145, "VASP's_error_percent": {"HSE06": 3, "r²SCAN": -15, "PBEsol": 8}}, "VASP's_error_in_b_in_HSE06_percent": -1}}, "¹⁷⁷Hf": {"I": "7/2", "γ/2π_MHz/T": 1.728, "Q_barn": 3.37, "natural_abundance_percent": 18.6, "tests_on_radicals": {"with pure d spin": "none", "with s-like spin": {"all_electron_a_in_HSE06_MHz": 511, "VASP's_error_percent": {"HSE06": 10, "r²SCAN": 10, "PBEsol": 12}}, "VASP's_error_in_b_in_HSE06_percent": -7}}}, "about_the_shells": "No symmetry was imposed on the runs. The approximate point group has those of the crystal's operations that keep the nearby atoms within 0.07 Å (0.2 Å in a flexible network, if its bonds match), and the main spins and their couplings within 15%, in HSE06 or on a mesh if one was run. Spins and tensors are averaged over it, since the supercell and its k-point often have less symmetry than the defect. Where they split like nuclei by more than that, the group found is too low. A shell is the nuclei of one element that lie about as far from the defect's middle and whose principal values match within about 5% of the largest, by symmetry or by chance. Its values are their mean, and its place, neighbours and axis are those of one of them. Only the defect's own atoms, those with the most spin and the most strongly coupled are given, and none that lies nearly as close to the defect's image in the next cell. The values are for one frozen structure, whose spin can be gathered on fewer atoms than ESR finds. A real centre that hops or tunnels between like distortions shows their average, and one on another of the host's sites may differ.", "approximate_point_group": "C1", "shells": [{"nucleus": "¹⁷O", "count": 1, "role": "the one with the most spin in HSE06", "place_Å": "-1.31 -0.60 -1.81", "neighbours": "2 Hf at 2.05 to 2.13 Å and 1 O at 2.22 Å", "spin_on_each_atom": {"HSE06": 0.869, "DD-PBE0": 0.875, "r²SCAN": 0.837, "PBEsol": 0.747}, "spin_in_its_sphere_in_HSE06": {"s": 0.014, "p": 0.704}, "isotropic_a_MHz": {"HSE06": -62.5, "DD-PBE0": -63.7, "r²SCAN": -113, "PBEsol": -44.0}, "core's_part_of_a_in_HSE06_MHz": 111, "axial_b_MHz": {"HSE06": -130, "DD-PBE0": -131, "r²SCAN": -127, "PBEsol": -111}, "principal_values_in_HSE06_MHz": [-322, 68.4, 66.5], "axis_of_b_in_HSE06": "0.40 -0.08 0.91", "quadrupole_coupling_eQVzz/h_MHz": {"HSE06": -14.8, "DD-PBE0": -14.9, "r²SCAN": -14.1, "PBEsol": -12.1}, "η_in_HSE06": 0.26}, {"nucleus": "¹⁷O", "count": 1, "place_Å": "-2.07 -0.60 -3.90", "from_the_nearest_atom_with_the_most_spin_Å": 2.22, "neighbours": "1 Si at 1.62 Å and 2 Hf at 2.25 to 2.27 Å", "spin_on_each_atom": {"HSE06": 0.083, "DD-PBE0": 0.081, "r²SCAN": 0.089, "PBEsol": 0.107}, "spin_in_its_sphere_in_HSE06": {"s": 0.01, "p": 0.069}, "isotropic_a_MHz": {"HSE06": -78.7, "DD-PBE0": -79.0, "r²SCAN": -81.0, "PBEsol": -68.2}, "core's_part_of_a_in_HSE06_MHz": 10.1, "axial_b_MHz": {"HSE06": -13.8, "DD-PBE0": -13.5, "r²SCAN": -15.0, "PBEsol": -16.9}, "principal_values_in_HSE06_MHz": [-106, -65.0, -64.8], "axis_of_b_in_HSE06": "0.22 0.05 0.97", "quadrupole_coupling_eQVzz/h_MHz": {"HSE06": -3.95, "DD-PBE0": -3.92, "r²SCAN": -3.89, "PBEsol": -4.04}, "η_in_HSE06": 0.88}, {"nucleus": "²⁹Si", "count": 1, "place_Å": "-3.27 -0.60 -5.00", "from_the_nearest_atom_with_the_most_spin_Å": 3.74, "neighbours": "4 O at 1.62 to 1.63 Å", "spin_on_each_atom": {"HSE06": 0.01, "DD-PBE0": 0.009, "r²SCAN": 0.01, "PBEsol": 0.011}, "spin_in_its_sphere_in_HSE06": {"s": 0.003, "p": 0.006, "d": 0.003}, "isotropic_a_MHz": {"HSE06": -25.4, "DD-PBE0": -25.3, "r²SCAN": -27.4, "PBEsol": -27.8}, "axial_b_MHz": {"HSE06": -2.82, "DD-PBE0": -2.77, "r²SCAN": -2.96, "PBEsol": -3.13}, "principal_values_in_HSE06_MHz": [-31.0, -22.7, -22.5], "axis_of_b_in_HSE06": "0.84 -0.01 0.54"}, {"nucleus": "¹⁷O", "count": 1, "place_Å": "1.26 -0.57 -1.76", "from_the_nearest_atom_with_the_most_spin_Å": 2.58, "neighbours": "2 Hf at 1.92 to 1.99 Å", "spin_on_each_atom": {"HSE06": 0.02, "DD-PBE0": 0.019, "r²SCAN": 0.03, "PBEsol": 0.062}, "spin_in_its_sphere_in_HSE06": {"s": 0.001, "p": 0.019}, "isotropic_a_MHz": {"HSE06": -10.3, "DD-PBE0": -10.2, "r²SCAN": -13.1, "PBEsol": -16.1}, "core's_part_of_a_in_HSE06_MHz": 2.86, "axial_b_MHz": {"HSE06": -3.95, "DD-PBE0": -3.76, "r²SCAN": -5.55, "PBEsol": -9.71}, "principal_values_in_HSE06_MHz": [-18.2, -6.51, -6.19], "axis_of_b_in_HSE06": "1.00 0.03 -0.08", "quadrupole_coupling_eQVzz/h_MHz": {"HSE06": 1.84, "DD-PBE0": 1.86, "r²SCAN": 1.75, "PBEsol": 1.39}, "η_in_HSE06": 0.19}, {"nucleus": "¹⁷⁷Hf", "count": 1, "place_Å": "-3.36 -0.62 -2.04", "from_the_nearest_atom_with_the_most_spin_Å": 2.05, "neighbours": "8 O at 2.05 to 2.27 Å", "spin_on_each_atom": {"HSE06": -0.004, "DD-PBE0": -0.004, "r²SCAN": -0.004, "PBEsol": 0.0}, "spin_in_its_sphere_in_HSE06": {"p": 0.001, "d": -0.004}, "isotropic_a_MHz": {"HSE06": -8.94, "DD-PBE0": -8.85, "r²SCAN": -8.31, "PBEsol": -5.83}, "axial_b_MHz": {"HSE06": 2.68, "DD-PBE0": 2.67, "r²SCAN": 2.7, "PBEsol": 2.96}, "principal_values_in_HSE06_MHz": [-11.8, -11.5, -3.58], "axis_of_b_in_HSE06": "0.99 0.06 0.13"}, {"nucleus": "¹⁷⁷Hf", "count": 1, "place_Å": "3.16 -0.61 -2.05", "from_the_nearest_atom_with_the_most_spin_Å": 4.48, "neighbours": "8 O at 1.92 to 2.37 Å", "spin_on_each_atom": {"HSE06": 0.002, "DD-PBE0": 0.002, "r²SCAN": 0.003, "PBEsol": 0.005}, "spin_in_its_sphere_in_HSE06": {"d": 0.002}, "isotropic_a_MHz": {"HSE06": 5.63, "DD-PBE0": 5.31, "r²SCAN": 9.0, "PBEsol": 15.0}, "axial_b_MHz": {"HSE06": 0.66, "DD-PBE0": 0.61, "r²SCAN": 0.98, "PBEsol": 1.98}, "principal_values_in_HSE06_MHz": [6.95, 5.03, 4.92], "axis_of_b_in_HSE06": "0.97 -0.04 -0.24"}, {"nucleus": "¹⁷⁷Hf", "count": 1, "place_Å": "0.12 -0.61 -3.38", "from_the_nearest_atom_with_the_most_spin_Å": 2.13, "neighbours": "8 O at 1.99 to 2.41 Å", "spin_on_each_atom": {"HSE06": -0.006, "DD-PBE0": -0.006, "r²SCAN": -0.007, "PBEsol": -0.006}, "spin_in_its_sphere_in_HSE06": {"d": -0.007}, "isotropic_a_MHz": {"HSE06": 0.2, "DD-PBE0": 0.07, "r²SCAN": -0.64, "PBEsol": -2.2}, "axial_b_MHz": {"HSE06": 1.51, "DD-PBE0": 1.48, "r²SCAN": 1.41, "PBEsol": 1.5}, "principal_values_in_HSE06_MHz": [3.21, -1.72, -0.9], "axis_of_b_in_HSE06": "-0.53 0.04 0.85"}, {"nucleus": "²⁹Si", "count": 1, "place_Å": "-6.63 -0.59 -0.55", "from_the_nearest_atom_with_the_most_spin_Å": 5.46, "neighbours": "4 O at 1.62 to 1.63 Å", "spin_on_each_atom": {"HSE06": 0.0, "DD-PBE0": 0.0, "r²SCAN": 0.0, "PBEsol": 0.001}, "isotropic_a_MHz": {"HSE06": -0.67, "DD-PBE0": -0.65, "r²SCAN": -0.9, "PBEsol": -1.11}, "axial_b_MHz": {"HSE06": -0.19, "DD-PBE0": -0.18, "r²SCAN": -0.21, "PBEsol": -0.25}, "principal_values_in_HSE06_MHz": [-1.04, -0.5, -0.46], "axis_of_b_in_HSE06": "0.85 0.01 -0.52"}], "agreement_between_methods": {"about": "Each is against HSE06. The overlap is 1 − Σ|s − s′|/Σ(|s| + |s′|) over all atoms, and is 1 where their spins are the same. The counts and the mean are over the shells above that have a principal value of 5 MHz or more in HSE06, and the mean is of the changes' sizes, in the principal value whose axis lies nearest to that of HSE06's largest. DD-PBE0 has nearly HSE06's share of exact exchange in this host, so their agreement is little test.", "DD-PBE0": {"overlap_of_the_atoms'_spins": 0.99, "shells_with_the_same_sign_of_a": "6 of 6", "same_strongest_shell": true, "mean_change_in_the_largest_principal_value_percent": 2}, "r²SCAN": {"overlap_of_the_atoms'_spins": 0.97, "shells_with_the_same_sign_of_a": "6 of 6", "same_strongest_shell": true, "mean_change_in_the_largest_principal_value_percent": 20}, "PBEsol": {"overlap_of_the_atoms'_spins": 0.88, "shells_with_the_same_sign_of_a": "6 of 6", "same_strongest_shell": true, "mean_change_in_the_largest_principal_value_percent": 54}}, "host_crystal": {"space_group": "I4_1/amd", "primitive_cell_Å": ["3.2906 3.2906 2.9854", "-3.2906 -3.2906 2.9854", "3.2906 -3.2906 -2.9854"], "supercell_matrix": [[3, 1, 1], [-1, 0, 2], [-2, -3, -2]], "nearest_image_Å": 13.7}, "run_times": ["a rough start in PBEsol or PBEsol+U, an HSE06 relaxation, and the couplings in HSE06 and then in the three other methods, in VASP (178 atoms): 15,008 s on 16 vCPUs (AMD EPYC)."]}